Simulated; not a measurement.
{"formula": "BaYCuS3", "space_group": "Cmcm", "property": "relaxed structure and formation energy", "method": {"name": "r²SCAN", "program": "dft", "known_error": "On compounds other than oxides and halides in our tests, it missed measured formation enthalpies by 0.06 eV per atom and volumes by 1.6% on average. Its competing phases and elements may have used any of our builds. Put on one zero, their energies agreed within 0.13 meV per atom in nine of ten, but about one magnetic run in fifty ended in another state."}, "notes": ["A learned potential took the relaxation's first steps, and DFT finished it. No distortion of lower symmetry was looked for, except any that an order of spins or orbitals brings, so the crystal may be unstable against one.", "The hull is built from a list of measured and predicted phases of these elements, in the same method. Most of those were relaxed by a learned potential and then loosely by DFT, which in a few left the potential's cell as it was.", "In our tests the cohesive energies of 22 transition metals missed by 0.4 eV per atom on average, and a compound carries its elements' errors in proportion.", "A label such as S1 counts that element's sites, in the structure's order.", "The formation energy is relative to bcc Ba, hcp Y (ferromagnetic in r²SCAN, unlike the real metal; the moments lower that metal by about 40 meV per Y atom), fcc Cu and orthorhombic S₈.", "r²SCAN puts Cu's and Ag's filled d levels too high, so such a compound's gap is typically 0.6 to 1.1 eV too narrow, and can close."], "values": {"formation_energy_eV_per_atom": -1.99, "energy_above_hull_meV_per_atom": 0, "cohesive_energy_eV_per_atom": 5.14, "band_gap_eV": 1.41, "gap_is_direct": false, "least_direct_gap_eV": 1.59, "density_g_per_cm3": 4.61, "volume_Å3_per_atom": 23.16, "magnetic_order": "none", "dimensions_of_bonding": 3, "is_polar": false, "nearest_neighbours_Å": {"Cu–S": 2.33, "Y–S": 2.71, "Ba–S": 3.14}, "neighbours": {"Ba": "8 S (2 at 3.14, 4 at 3.24 and 2 at 3.56 Å)", "Y": "6 S (2 at 2.71 and 4 at 2.76 Å) and 4 Cu at 3.28 Å [YS₆ octahedron, angles 87 to 93°]", "Cu": "4 S (2 at 2.33 and 2 at 2.40 Å) and 4 Y at 3.28 Å [CuS₄ tetrahedron]", "S1": "2 Cu at 2.40 Å (113° apart), 2 Y at 2.71 Å and 2 Ba at 3.14 Å", "S2": "1 Cu at 2.33 Å, 2 Y at 2.76 Å and 3 Ba (2 at 3.24 and 1 at 3.56 Å)"}, "shortest_distances_of_other_pairs_Å": {"Ba–Cu": 3.63}, "lowest_mixture_of_other_formulas": [{"formula": "BaY2S4", "space_group": "Pnma", "share_of_atoms": 0.467, "formation_energy_eV_per_atom": -2.488, "structure_is_from": "the Materials Project"}, {"formula": "Ba2YCu5S6", "space_group": "C2/m", "share_of_atoms": 0.467, "formation_energy_eV_per_atom": -1.304, "structure_is_by_analogy": true}, {"formula": "BaS", "space_group": "Fm-3m", "share_of_atoms": 0.067, "formation_energy_eV_per_atom": -2.428, "structure_is_from": "the Materials Project"}], "energy_above_that_mixture_meV_per_atom": -59}, "structure": {"cell": {"a": 4.012, "b": 13.524, "c": 10.242}, "sites": [["Ba", "4c", 0, 0.256, 0.25], ["Y", "4a", 0, 0, 0], ["Cu", "4c", 0, 0.5322, 0.25], ["S", "4c", 0, 0.9347, 0.25], ["S", "8f", 0, 0.3687, 0.5644]], "relaxed_in": "r²SCAN", "before_relaxation": {"source": "a calculated one from the Materials Project", "space_group": "Cmcm", "cell": {"a": 4.037, "b": 13.592, "c": 10.305}, "sites": [["Ba", "4c", 0, 0.2558, 0.25], ["Y", "4a", 0, 0, 0], ["Cu", "4c", 0, 0.5326, 0.25], ["S", "4c", 0, 0.9342, 0.25], ["S", "8f", 0, 0.3685, 0.5642]]}}, "notes_on_the_results": {"notes": ["Through its 8 S, Ba shares faces with 2 Ba, edges with 4 Ba, 6 Y and 3 Cu, and corners with 4 Y and 4 Cu. Through its 6 S, Y shares edges with 6 Ba, 2 Y and 4 Cu, and corners with 4 Ba and 2 Y (Y–S–Y 142°). Through its 4 S, Cu shares edges with 3 Ba and 4 Y, and corners with 4 Ba and 2 Cu (Cu–S–Cu 113°).", "Learned potentials relaxed some other structures of this formula and put them higher, and DFT didn't calculate them. The nearest is in space group Pnma, and is estimated to lie about 80 meV per atom higher.", "The relaxed crystal is itself among the listed phases, one from the Materials Project, and the Materials Project or the COD lists a sample in its space group.", "No moments survive from a start with parallel spins.", "The band gap is indirect, from Γ to the zone-boundary point k = (0, 1, 0). The least direct gap lies at the zone-boundary point k = (0, 1, 0). Here k is in the reciprocal axes of the conventional cell."]}, "run_times": {"relaxation_and_ground_state": ["r²SCAN single point, 2 runs (12 atoms): 13 s (144 k-points) and 15 s (48 k-points, spin-polarised) on 4 vCPUs (AMD EPYC).", "r²SCAN relaxation (12 atoms, 48 k-points, 4 steps): 12 s on 4 vCPUs (AMD EPYC).", "r²SCAN single point with band energies (12 atoms, 48 k-points, bands at 66 k-points): 9 s on 16 vCPUs (AMD EPYC).", "r²SCAN single point with band energies, 2 runs (12 atoms, 48 k-points): 10 s (bands at 7 k-points) and 12 s (bands at 23 k-points) on 4 vCPUs (AMD EPYC).", "Together these used 6.5 vCPU-minutes."]}}